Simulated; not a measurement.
{"material": "amorphous La₄₈Hf₄₄Zr₈ oxide", "nominal_atomic_percent": {"Hf": 15.94, "La": 17.39, "O": 63.77, "Zr": 2.9}, "how_its_cells_were_made": "The learned potential PET-MAD-S 1.6 cooled 6 melts of about 101 atoms (starting temperature 4400 to 4500 K) at 97 to 99 K/ps, with its pressure corrected to DFT's, to 45% of their starting temperature, and then to 300 K in a few ps. VASP, in r²SCAN+rVV10 without spin, then relaxed each glass's atoms and volume at 0 K. Springs kept the hot anions from pairing. So fast a quench leaves more disorder than a real glass has, and the composition may really crystallise or unmix.", "cell": "Number 3 of 6. One cell's values scatter about the glass's.", "atoms_in_the_cell": {"Hf": 16, "La": 16, "O": 62, "Zr": 3}, "structure": {"method": "A learned potential's quench, last relaxed in r²SCAN+rVV10 by our DFT code.", "cubic_cell_side_angstrom": 11.178, "positions_angstrom": {"Hf": [[8.41, 0.2, 1.02], [2.42, 6.42, 4.39], [11.16, 3.57, 4.24], [6.68, 3.49, 1.63], [1.23, 4.81, 9.65], [0.52, 6.31, 1.84], [6.7, 2.91, 7.44], [5.3, 1.73, 4.04], [3.8, 6.47, 7.55], [0.49, 7.05, 7.24], [5.47, 5.26, 4.55], [0.57, 1.0, 2.34], [4.54, 0.34, 1.02], [2.01, 9.49, 1.45], [4.28, 3.39, 9.65], [0.76, 0.19, 6.58]], "La": [[10.2, 8.87, 4.09], [6.95, 5.51, 9.76], [6.46, 9.03, 3.69], [2.99, 3.33, 1.8], [2.85, 3.16, 6.11], [8.85, 10.56, 7.92], [2.51, 8.94, 9.39], [8.53, 1.2, 4.79], [6.45, 8.95, 10.5], [10.02, 3.35, 0.72], [1.29, 1.19, 9.99], [4.18, 6.62, 1.13], [10.16, 3.04, 7.7], [10.27, 8.38, 10.74], [4.65, 0.12, 7.27], [8.4, 5.87, 6.1]], "O": [[7.64, 9.56, 5.82], [6.68, 5.17, 2.9], [7.53, 7.38, 8.06], [1.56, 2.44, 3.54], [5.27, 4.36, 0.42], [8.16, 4.36, 7.97], [10.02, 7.5, 1.73], [8.73, 10.14, 10.56], [6.48, 10.15, 8.32], [5.08, 11.06, 3.13], [2.33, 3.34, 8.6], [1.14, 2.32, 0.92], [1.3, 4.85, 5.11], [6.53, 4.21, 5.91], [2.2, 7.38, 6.24], [3.81, 9.74, 0.18], [4.65, 2.39, 7.72], [0.86, 7.39, 3.57], [9.57, 3.72, 5.44], [7.1, 2.43, 3.41], [2.19, 6.52, 8.76], [8.19, 7.32, 10.97], [10.22, 1.94, 3.29], [6.38, 7.81, 1.69], [11.13, 5.3, 7.99], [3.26, 8.84, 2.9], [8.38, 10.59, 2.89], [3.79, 5.38, 5.87], [10.14, 10.78, 5.87], [4.45, 8.31, 7.91], [4.79, 5.09, 8.53], [2.27, 5.47, 2.46], [8.28, 7.42, 3.72], [8.08, 4.8, 0.77], [5.05, 2.14, 1.9], [6.18, 6.94, 5.62], [3.79, 1.61, 10.72], [0.38, 10.12, 2.44], [3.63, 1.03, 5.21], [2.84, 4.55, 10.84], [6.39, 10.92, 0.64], [1.13, 10.13, 10.84], [4.36, 3.54, 4.08], [6.27, 1.36, 5.78], [1.53, 10.24, 5.12], [0.17, 8.49, 8.57], [10.22, 7.38, 6.0], [5.15, 7.11, 10.38], [4.29, 6.58, 3.59], [7.94, 2.13, 0.8], [1.72, 7.64, 0.64], [10.85, 0.65, 8.29], [10.31, 0.84, 0.82], [0.65, 2.11, 6.08], [2.65, 0.26, 2.1], [10.67, 4.71, 2.65], [6.31, 3.13, 9.44], [4.75, 9.59, 5.48], [0.06, 5.56, 11.15], [8.27, 1.59, 7.4], [11.1, 3.2, 9.83], [2.32, 10.98, 7.99]], "Zr": [[8.04, 6.65, 1.83], [3.33, 10.31, 4.26], [6.35, 8.5, 6.94]]}}, "density": {"method": "The volume that VASP's r²SCAN+rVV10 gave after the learned potential's quench.", "known_error": "It was 4% from the measured density (root mean square) in 45 oxide glasses and dense films.", "g_per_cm3": 7.54}, "thermal_conductivity": {"method": "Calculated by the harmonic theory of Allen and Feldman, in r²SCAN+rVV10 without spin, by our plane-wave PAW DFT code. That relaxed the cell's atoms again at its volume, to 0.003 eV/Å, and found its force constants by perturbation theory, at 500 eV and Γ. They were interpolated to 4×4×4 wavevectors, with the long-ranged forces of the Born charges. A mode's diffusivity sums its couplings to the others by the heat flux, and we gave that sum's delta function a Gaussian's standard deviation of 1 meV, which is four spacings of the lower half of the modes. The modes have Bose–Einstein statistics, and the structure is frozen at every temperature. Anharmonicity, the long free paths of sound waves, any electrons' heat and a film's interfaces are left out.", "known_error": "It usually reads low, and it failed its check on films. For about 55 bulk oxide glasses at room temperature, it gave a median 0.8 of the measured value, and 0.65 to 1.1 for eight in ten. About a quarter of those were measured as diffusivities, which we multiplied by our own heat capacities. For 19 oxide and nitride films the median was 0.8 too, but that range was 0.5 to 1.6, and it predicted the changes between one laboratory's films no better than assuming none. In–Zn and In–Ga–Zn oxides read 0.45 to 0.75, and no oxide of Hf or Zr could be checked. Other temperatures are nearly unchecked, and the cold values can be much lower still, as Si₃N₄'s was at 100 K.", "at_300_k_w_per_m_k": 0.746, "along_x_y_and_z_at_300_k_w_per_m_k": [0.76, 0.751, 0.728], "by_temperature_w_per_m_k": {"100 K": 0.403, "150 K": 0.54, "200 K": 0.636, "250 K": 0.702, "300 K": 0.746, "400 K": 0.8, "500 K": 0.828, "600 K": 0.845}}, "dielectric_response": {"method": "Perturbation theory in r²SCAN+rVV10 by our DFT code, on a shifted 2×2×2 mesh, with the ions' part from the harmonic modes at Γ. One soft mode can dominate that part in a cell.", "known_error": "These weren't themselves checked against measurements. In 356 oxide cells both constants were a median 2% above those of a method in VASP, whose static constant erred by about 25% against measured oxides. That one was 1.6 to 1.8 times too high for five of nine films with much La or Zr, and only 0.4 to 0.6 of the four highest measured constants, those of Nb₂O₅, SrTa₂O₆, LaLuO₃ and a bismuth borate.", "electronic_dielectric_constant": 4.26, "static_dielectric_constant": 21.8, "mean_born_charges_e": {"Hf": 4.78, "La": 4.2, "O": -2.55, "Zr": 4.76}}, "run_times": ["r²SCAN+rVV10 relaxation, perturbation theory with a field and Allen–Feldman sums in our DFT code (97 atoms): 702 s on 16 vCPUs (AMD EPYC)."]}